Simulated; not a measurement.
{"formula": "Si2CN4", "space_group": "Aea2", "property": "a dopant's or impurity's charge states, levels and formation energy", "of": {"defect": "Pd on C's site"}, "series": ["Guests on C's site in Si2CN4 (Aea2)", "Pd on C's site in different crystals"], "results": {"r²SCAN": {"method": {"name": "r²SCAN supercell at one k-point, searched from several starting structures in PBEsol, with more supplied afterwards, corrected for its size, and set against HSE06's band edges, with the energies of the states that are stable or nearly so from a larger supercell of 168 atoms", "program": "VASP 6.6.1 for the supercells and the alignment of the band edges, and our DFT code for the host's permittivities, gap in HSE06 and competing phases, with our own scripts for the search, the relaxations and the size correction", "known_error": "As it's run here, against 33 measured levels of 4d and 5d metals on a site (21 in Si or Ge), this method was 0.18 eV off on average, or 14% of the gap (35% at worst), and mostly too high, where guessing mid-gap is 26% off. Any that it didn't find in the gap (5) count as at its edge. That passed our mark. The tests of the method as it's run here weren't blind: the calculation, and our rules for which values count, were refined after results on those cases had been seen, though nothing was fitted to them. Formation energies were checked only for 8 interstitial 3d metals in Si, and were 0.43 eV (16%) from measured ones on average, and mostly too low.", "formation_energies": "They are VASP's, all raised by 0.08 eV, which is our DFT code's difference from it on single points at a charge of −1, each with its own elements. That is because VASP's PAW files here are lighter. At a charge of −4 the shifted energy still lies about 0.12 eV above our DFT code's."}, "values": {"host_band_gap_in_HSE06_eV": 5.77, "stable_charges": null, "transition_levels": [{"charges": "+2/+1", "above_valence_band_eV": 0.39, "below_conduction_band_eV": 5.38}, {"charges": "+1/0", "above_valence_band_eV": 1.42, "below_conduction_band_eV": 4.35}, {"charges": "0/-1", "above_valence_band_eV": 2.7, "below_conduction_band_eV": 3.07}, {"charges": "-1/-2", "above_valence_band_eV": 3.55, "below_conduction_band_eV": 2.22}, {"charges": "-2/-3", "above_valence_band_eV": 4.51, "below_conduction_band_eV": 1.26}, {"charges": "-3/-4", "above_valence_band_eV": null, "below_conduction_band_eV": null}], "formation_energy_with_fermi_level_at_valence_band_top_eV": {"+2": 4.49, "+1": 4.88, "0": 6.3, "-1": 9.0, "-2": 12.55, "-3": 17.06, "-4": null}, "formation_energy_with_fermi_level_in_mid_gap_eV": 6.11, "growth_for_these_energies": {"chemical_potentials_from_elements_at_0_K_eV": {"Pd": 0.0, "C": 0.0}, "in_equilibrium_with": ["the phases into which the crystal would decompose, in its place", "elemental C", "elemental Pd"]}, "unpaired_electrons": {"+2": 2, "+1": 3, "0": null, "-1": 1, "-2": 2, "-3": 1, "-4": 0}, "capture_of_a_carrier": {"charge_before": 0, "captures": "electron", "zero_phonon_line_eV": 3.07, "relaxation_energy_eV": 0.91, "mean_phonon_energy_meV": 75, "huang_rhys_factor": null, "classical_barrier_to_nonradiative_capture_eV": 1.28, "emission_peak_if_radiative_eV": 2.16, "emission_width_at_300_K_eV": 0.65}}, "bader_charges": {"method": "Bader's partition of r²SCAN's density in our DFT code, on VASP's structures and spins, in units of e. They are usually much smaller than formal charges.", "by_the_cell's_charge": {"+2": {"guest": 0.83, "atom_that_it_replaces": 1.94, "nearest_neighbours": [{"element": "N", "count": 3, "mean_charge": -1.15, "in_the_perfect_crystal": -1.81}]}, "+1": {"guest": 0.88, "atom_that_it_replaces": 1.94, "nearest_neighbours": [{"element": "N", "count": 3, "mean_charge": -1.21, "in_the_perfect_crystal": -1.81}]}, "0": {"guest": 0.79, "atom_that_it_replaces": 1.94, "nearest_neighbours": [{"element": "N", "count": 2, "mean_charge": -1.26, "in_the_perfect_crystal": -1.81}]}, "−1": {"guest": 0.54, "atom_that_it_replaces": 1.94, "nearest_neighbours": [{"element": "N", "count": 2, "mean_charge": -1.52, "in_the_perfect_crystal": -1.81}]}, "−2": {"guest": 0.42, "atom_that_it_replaces": 1.94, "nearest_neighbours": [{"element": "N", "count": 2, "mean_charge": -1.77, "in_the_perfect_crystal": -1.81}]}, "−3": {"guest": 0.27, "atom_that_it_replaces": 1.94, "nearest_neighbours": [{"element": "N", "count": 2, "mean_charge": -2.05, "in_the_perfect_crystal": -1.81}]}, "−4": {"guest": -0.13, "atom_that_it_replaces": 1.94, "nearest_neighbours": [{"element": "N", "count": 2, "mean_charge": -2.15, "in_the_perfect_crystal": -1.81}]}}}, "second_code": {"method": "Our DFT code repeated the stable states in r²SCAN as single points on VASP's structures and spins, with its own PAW files and its own energies of the elements. It then searched each for a lower electronic state, with the spin free and the atoms held. The structures, the band edges, any change in a larger supercell and any hydrogen-like estimate are taken from the first calculation, so those aren't checked.", "levels_above_valence_band": {"(+2/+1)": {"VASP_eV": 0.39, "dft_eV": 0.45, "difference_as_percent_of_the_gap": 1.0}, "(+1/0)": {"VASP_eV": 1.42, "dft_eV": 1.42, "difference_as_percent_of_the_gap": 0.0}, "(0/−1)": {"VASP_eV": 2.7, "dft_eV": 2.71, "difference_as_percent_of_the_gap": 0.2}, "(−1/−2)": {"VASP_eV": 3.55, "dft_eV": 3.52, "difference_as_percent_of_the_gap": -0.6}, "(−2/−3)": {"VASP_eV": 4.51, "dft_eV": 4.44, "difference_as_percent_of_the_gap": -1.1}}, "formation_energy_from_the_elements_in_mid_gap": {"VASP_eV": 6.04, "dft_eV": 6.11, "difference_as_percent": 1.3}, "search_by_charge": {"+2": "It found no state more than 0.05 eV lower.", "+1": "It found no state more than 0.05 eV lower.", "0": "It found no state more than 0.05 eV lower.", "−1": "It found no state more than 0.05 eV lower.", "−2": "It found no state more than 0.05 eV lower.", "−3": "It found no state more than 0.05 eV lower.", "−4": "It found no state more than 0.05 eV lower."}}}, "HSE06": {"method": {"name": "HSE06 supercell at one k-point, with the atoms relaxed from where r²SCAN left them after a search in PBEsol, and also from where the other hybrid did, and from its own state with a further hole, and from the structures that were supplied afterwards, and corrected for its size, with r²SCAN's changes of energy in a larger supercell of 168 atoms", "program": "Our DFT code, after the semilocal runs in VASP 6.6.1, with our own scripts for the search, the relaxations and the size correction", "known_error": "As it's run here, against 33 measured levels of 4d and 5d metals on a site (21 in Si or Ge), this method was 0.12 eV off on average, or 10% of the gap (32% at worst), and mostly too high, where guessing mid-gap is 26% off. Any that it didn't find in the gap (6) count as at its edge. That passed our mark. The tests of the method as it's run here weren't blind: the calculation, and our rules for which values count, were refined after results on those cases had been seen, though nothing was fitted to them."}, "values": {"host_band_gap_eV": 5.78, "stable_charges": [2, 1, 0, -1, -2, -3], "further_charges_may_be_stable": true, "transition_levels": [{"charges": "+2/+1", "above_valence_band_eV": 0.62, "below_conduction_band_eV": 5.16}, {"charges": "+1/0", "above_valence_band_eV": 1.17, "below_conduction_band_eV": 4.61}, {"charges": "0/-1", "above_valence_band_eV": 2.85, "below_conduction_band_eV": 2.94}, {"charges": "-1/-2", "above_valence_band_eV": 3.36, "below_conduction_band_eV": 2.42}, {"charges": "-2/-3", "above_valence_band_eV": 4.1, "below_conduction_band_eV": 1.68}], "capture_of_a_carrier": {"charge_before": 0, "captures": "electron", "zero_phonon_line_eV": 2.94, "relaxation_energy_eV": 0.99, "mean_phonon_energy_meV": null, "huang_rhys_factor": null, "classical_barrier_to_nonradiative_capture_eV": null, "emission_peak_if_radiative_eV": 1.95, "emission_width_at_300_K_eV": 0.68}}}, "DD-RSH-CAM": {"method": {"name": "DD-RSH-CAM supercell at one k-point, with the atoms relaxed from where r²SCAN left them after a search in PBEsol, and also from where the other hybrid did, and from the structures that were supplied afterwards, and corrected for its size, with r²SCAN's changes of energy in a larger supercell of 168 atoms", "program": "Our DFT code, after the semilocal runs in VASP 6.6.1, with our own scripts for the search, the relaxations and the size correction", "known_error": "As it's run here, against 31 measured levels of 4d and 5d metals on a site (21 in Si or Ge), this method was 0.17 eV off on average, or 13% of the gap (32% at worst), and mostly too high, where guessing mid-gap is 25% off. Any that it didn't find in the gap (6) count as at its edge. That passed our mark. It gave no value for 2 more. The tests of the method as it's run here weren't blind: the calculation, and our rules for which values count, were refined after results on those cases had been seen, though nothing was fitted to them."}, "values": {"host_band_gap_eV": 7.46, "stable_charges": null, "transition_levels": [{"charges": "+2/+1", "above_valence_band_eV": 1.25, "below_conduction_band_eV": 6.21}, {"charges": "+1/0", "above_valence_band_eV": 2.25, "below_conduction_band_eV": 5.21}, {"charges": "0/-1", "above_valence_band_eV": 3.98, "below_conduction_band_eV": 3.48}, {"charges": "-1/-2", "above_valence_band_eV": 4.42, "below_conduction_band_eV": 3.04}, {"charges": "-2/-3", "above_valence_band_eV": 4.81, "below_conduction_band_eV": 2.65}, {"charges": "-3/-4", "above_valence_band_eV": null, "below_conduction_band_eV": null}], "capture_of_a_carrier": {"charge_before": -1, "captures": "hole", "zero_phonon_line_eV": 3.98, "relaxation_energy_eV": 1.6, "mean_phonon_energy_meV": null, "huang_rhys_factor": null, "classical_barrier_to_nonradiative_capture_eV": null, "emission_peak_if_radiative_eV": 2.38, "emission_width_at_300_K_eV": null}}}}, "agreement": "This defect has no settled list of stable charges in r²SCAN or DD-RSH-CAM, so the functionals aren't compared on those, or on whether it has donor or acceptor levels. Of the levels that can be compared, (−2/−3) differs most: r²SCAN, HSE06 and DD-RSH-CAM put it 78%, 71% and 64% of the way up their gaps, and differ by 14% of the gap. Levels that aren't settled in r²SCAN and DD-RSH-CAM are left out of this comparison, and may differ more. These results aren't independent: they share the structures that were supplied, the hybrids otherwise start from r²SCAN's structures and spins, from each other's, or from their own with a further hole, and try no other charge, and r²SCAN takes HSE06's band edges. At a charge of +2 their spins differ, with a net moment of 2 μB in r²SCAN, 0 μB in HSE06 and 2 μB in DD-RSH-CAM. At a charge of −1 their spins differ, with a net moment of 1 μB in r²SCAN, 1 μB in HSE06 and 3 μB in DD-RSH-CAM.", "formation_energy_from_the_elements_in_mid_gap": {"about": "The guest comes from its element at 0 K, and any atom that it replaces returns to its own, so no compound limits their chemical potentials. The Fermi level is in the middle of HSE06's gap, and each method has its own lowest charge there. The elements have r²SCAN's structures and magnetic orders in each method, but for weak moments and moves worth under 0.05 eV, and any change that r²SCAN found in a larger supercell is added in each, unless the notes on HSE06 say otherwise. Unless it's noted otherwise, the r²SCAN and rev-vdW-DF2 values are VASP's, shifted by our DFT code's difference from it on single points in r²SCAN. The HSE06 value comes from the same code and supercells as its levels, with no dispersion forces. The rev-vdW-DF2 value comes from single points in VASP on r²SCAN's structures and spins, at each charge within 0.5 eV of the lowest in r²SCAN. HSE06's and rev-vdW-DF2's formation energies haven't been checked against measurements. HSE06's value rests on elemental Pd, and a hybrid is poorly suited to a metal with partly filled d bands.", "r²SCAN": {"program": "VASP, shifted towards our DFT code", "charge": -1, "energy_eV": 6.11}, "HSE06": {"program": "our DFT code", "charge": -1, "energy_eV": 6.13, "by_charge_with_fermi_level_at_valence_band_top_eV": {"+2": 4.38, "+1": 5.01, "0": 6.17, "−1": 9.02, "−2": 12.38, "−3": 16.48}}, "rev-vdW-DF2": {"program": "VASP, shifted towards our DFT code", "charge": -1, "energy_eV": 5.77}, "agreement": {"on_the_sign": "they agree", "spread_eV": 0.36, "spread_as_percent_of_the_mean_size": 6}}, "explaining_quantities": {"about": "These are for the first supercell, and the charges that came out stable, except those whose energy is only an estimate. Each functional relaxes from the last one's structure, and stops once it's predicted to gain under 8 meV more (16 in r²SCAN, after its first step), so distances may be a few hundredths of an Å off its own minimum, or still the last one's. One k-point can split bonds that should be equal, by as much as 6% for a soft centre in a narrow gap, and so a splitting of that size doesn't show a real distortion. A guest's move off its site may be false too. Orbitals are Kohn–Sham ones at the supercell's one k-point, which misses the band edges, and count from that functional's own valence-band top with no correction for the cell's charge, so they aren't transition levels. The nearest atoms needn't all be bonded.", "host_band_edges_on_r²SCAN's_structure_with_the_mean_potentials_aligned": {"r²SCAN": {"valence_band_top_eV": 0.0, "conduction_band_bottom_eV": 4.94}, "HSE06": {"valence_band_top_eV": -0.61, "conduction_band_bottom_eV": 5.17}}, "host_static_permittivity_in_r²SCAN_principal_values": [5.0, 5.1, 8.9], "r²SCAN": {"moments_and_shares": "within VASP's atomic spheres", "nearest_atoms_of_the_replaced_atom_Å": {"N": [1.21, 1.21]}, "by_charge": {"+2": {"is_settled": false, "nearest_atoms_Å": {"N": [1.87, 1.95, 2.18]}, "guest_off_its_site_Å": 1.4, "largest_move_of_a_host_atom_Å": 1.16, "the_cell's_moment_μB": 2, "moment_on_the_guest_μB": 0.33, "highest_filled_orbital": {"eV": 0.04, "percent_on_the_guest": 16}, "lowest_empty_orbital": {"eV": 1.0, "percent_on_the_guest": 34}}, "+1": {"is_settled": false, "nearest_atoms_Å": {"N": [1.84, 1.89, 2.2]}, "guest_off_its_site_Å": 1.27, "largest_move_of_a_host_atom_Å": 0.46, "the_cell's_moment_μB": 3, "moment_on_the_guest_μB": 0.48, "highest_filled_orbital": {"eV": 0.07, "percent_on_the_guest": 19}, "lowest_empty_orbital": {"eV": 1.12, "percent_on_the_guest": 38}}, "0": {"is_settled": false, "nearest_atoms_Å": {"N": [1.81, 1.87]}, "guest_off_its_site_Å": 1.11, "largest_move_of_a_host_atom_Å": 0.65, "the_cell's_moment_μB": 2, "moment_on_the_guest_μB": 0.49, "highest_filled_orbital": {"eV": 0.87, "percent_on_the_guest": 55}, "lowest_empty_orbital": {"eV": 2.07, "percent_on_the_guest": 46}}, "-1": {"is_settled": false, "nearest_atoms_Å": {"N": [1.77, 1.84]}, "guest_off_its_site_Å": 0.44, "largest_move_of_a_host_atom_Å": 1.34, "the_cell's_moment_μB": 1, "moment_on_the_guest_μB": 0.39, "highest_filled_orbital": {"eV": 1.2, "percent_on_the_guest": 52}, "lowest_empty_orbital": {"eV": 2.24, "percent_on_the_guest": 45}}, "-2": {"is_settled": false, "nearest_atoms_Å": {"N": [1.8, 1.93]}, "guest_off_its_site_Å": 0.57, "largest_move_of_a_host_atom_Å": 1.58, "the_cell's_moment_μB": 2, "moment_on_the_guest_μB": 0.88, "highest_filled_orbital": {"eV": 1.99, "percent_on_the_guest": 58}, "lowest_empty_orbital": {"eV": 3.21, "percent_on_the_guest": 56}}, "-3": {"is_settled": false, "nearest_atoms_Å": {"N": [1.99, 2.0]}, "guest_off_its_site_Å": 0.84, "largest_move_of_a_host_atom_Å": 1.29, "the_cell's_moment_μB": 1, "moment_on_the_guest_μB": 0.64, "highest_filled_orbital": {"eV": 2.25, "percent_on_the_guest": 77}, "lowest_empty_orbital": {"eV": 3.05, "percent_on_the_guest": 76}}, "-4": {"is_settled": false, "nearest_atoms_Å": {"N": [2.06, 2.06]}, "guest_off_its_site_Å": 0.72, "largest_move_of_a_host_atom_Å": 1.36, "the_cell's_moment_μB": 0, "highest_filled_orbital": {"eV": 3.48, "percent_on_the_guest": 87}, "lowest_empty_orbital": {"eV": 4.98, "percent_on_the_guest": 2}}}}, "HSE06": {"moments_and_shares": "Hirshfeld's and Voronoi's, in our DFT code", "nearest_atoms_of_the_replaced_atom_Å": {"N": [1.2, 1.2]}, "by_charge": {"+2": {"nearest_atoms_Å": {"N": [1.87, 1.97, 2.16]}, "guest_off_its_site_Å": 1.4, "largest_move_of_a_host_atom_Å": 1.18, "the_cell's_moment_μB": 0, "moment_on_the_guest_μB": -0.07, "highest_filled_orbital": {"eV": 0.19, "percent_on_the_guest": 25}, "lowest_empty_orbital": {"eV": 2.08, "percent_on_the_guest": 16}}, "+1": {"nearest_atoms_Å": {"N": [1.84, 1.89, 2.18]}, "guest_off_its_site_Å": 1.31, "largest_move_of_a_host_atom_Å": 0.47, "the_cell's_moment_μB": 3, "moment_on_the_guest_μB": 0.46, "highest_filled_orbital": {"eV": 0.02, "percent_on_the_guest": 13}, "lowest_empty_orbital": {"eV": 2.12, "percent_on_the_guest": 21}}, "0": {"nearest_atoms_Å": {"N": [1.89, 1.92, 2.3], "C": [2.33]}, "guest_off_its_site_Å": 1.31, "largest_move_of_a_host_atom_Å": 0.45, "the_cell's_moment_μB": 2, "moment_on_the_guest_μB": 0.21, "highest_filled_orbital": {"eV": 0.98, "percent_on_the_guest": 29}, "lowest_empty_orbital": {"eV": 3.46, "percent_on_the_guest": 14}}, "-1": {"nearest_atoms_Å": {"N": [1.76, 1.84]}, "guest_off_its_site_Å": 0.45, "largest_move_of_a_host_atom_Å": 1.35, "the_cell's_moment_μB": 1, "moment_on_the_guest_μB": 0.4, "highest_filled_orbital": {"eV": 1.26, "percent_on_the_guest": 69}, "lowest_empty_orbital": {"eV": 3.28, "percent_on_the_guest": 30}}, "-2": {"nearest_atoms_Å": {"N": [1.8, 1.94]}, "guest_off_its_site_Å": 0.58, "largest_move_of_a_host_atom_Å": 1.58, "the_cell's_moment_μB": 2, "moment_on_the_guest_μB": 0.9, "highest_filled_orbital": {"eV": 2.01, "percent_on_the_guest": 67}, "lowest_empty_orbital": {"eV": 4.25, "percent_on_the_guest": 38}}, "-3": {"nearest_atoms_Å": {"N": [2.03, 2.04]}, "guest_off_its_site_Å": 0.85, "largest_move_of_a_host_atom_Å": 1.32, "the_cell's_moment_μB": 1, "moment_on_the_guest_μB": 0.79, "highest_filled_orbital": {"eV": 1.9, "percent_on_the_guest": 51}, "lowest_empty_orbital": {"eV": 4.12, "percent_on_the_guest": 72}}}}, "DD-RSH-CAM": {"moments_and_shares": "Hirshfeld's and Voronoi's, in our DFT code", "nearest_atoms_of_the_replaced_atom_Å": {"N": [1.19, 1.19]}, "by_charge": {"+2": {"is_settled": false, "nearest_atoms_Å": {"N": [1.91, 2.02, 2.17]}, "guest_off_its_site_Å": 1.44, "largest_move_of_a_host_atom_Å": 1.15, "the_cell's_moment_μB": 2, "moment_on_the_guest_μB": -0.09, "highest_filled_orbital": {"eV": 0.16, "percent_on_the_guest": 18}, "lowest_empty_orbital": {"eV": 4.16, "percent_on_the_guest": 10}}, "+1": {"is_settled": false, "nearest_atoms_Å": {"N": [1.89, 1.89, 2.19], "C": [2.28]}, "guest_off_its_site_Å": 1.4, "largest_move_of_a_host_atom_Å": 0.4, "the_cell's_moment_μB": 3, "moment_on_the_guest_μB": 0.22, "highest_filled_orbital": {"eV": 0.12, "percent_on_the_guest": 16}, "lowest_empty_orbital": {"eV": 4.28, "percent_on_the_guest": 12}}, "0": {"is_settled": false, "nearest_atoms_Å": {"N": [1.9, 1.92, 2.3], "C": [2.35]}, "guest_off_its_site_Å": 1.29, "largest_move_of_a_host_atom_Å": 0.45, "the_cell's_moment_μB": 2, "moment_on_the_guest_μB": 0.09, "highest_filled_orbital": {"eV": 1.06, "percent_on_the_guest": 24}, "lowest_empty_orbital": {"eV": 5.56, "percent_on_the_guest": 22}}, "-1": {"is_settled": false, "nearest_atoms_Å": {"N": [1.82, 1.89]}, "guest_off_its_site_Å": 0.65, "largest_move_of_a_host_atom_Å": 1.46, "the_cell's_moment_μB": 3, "moment_on_the_guest_μB": 1.29, "highest_filled_orbital": {"eV": 1.35, "percent_on_the_guest": 6}, "lowest_empty_orbital": {"eV": 4.75, "percent_on_the_guest": 71}}, "-2": {"is_settled": false, "nearest_atoms_Å": {"N": [1.81, 1.94]}, "guest_off_its_site_Å": 0.63, "largest_move_of_a_host_atom_Å": 1.54, "the_cell's_moment_μB": 2, "moment_on_the_guest_μB": 0.92, "highest_filled_orbital": {"eV": 2.12, "percent_on_the_guest": 67}, "lowest_empty_orbital": {"eV": 6.18, "percent_on_the_guest": 26}}, "-3": {"is_settled": false, "nearest_atoms_Å": {"N": [2.04, 2.04]}, "guest_off_its_site_Å": 0.86, "largest_move_of_a_host_atom_Å": 1.31, "the_cell's_moment_μB": 1, "moment_on_the_guest_μB": 0.88, "highest_filled_orbital": {"eV": 1.91, "percent_on_the_guest": 29}, "lowest_empty_orbital": {"eV": 6.21, "percent_on_the_guest": 70}}, "-4": {"is_settled": false, "nearest_atoms_Å": {"N": [2.05, 2.05]}, "guest_off_its_site_Å": 0.76, "largest_move_of_a_host_atom_Å": 1.33, "the_cell's_moment_μB": 0, "highest_filled_orbital": {"eV": 4.24, "percent_on_the_guest": 75}, "lowest_empty_orbital": {"eV": 7.51, "percent_on_the_guest": 0}}}}}, "structure": {"host": {"relaxed_in": "r²SCAN", "relaxed_by": "our DFT code", "cell": {"a": 5.467, "b": 13.926, "c": 4.85}, "sites": [["Si", "8b", 0.097, 0.2023, 0], ["C", "4a", 0, 0, 0.0491], ["N", "8b", 0.0282, 0.0856, 0.0553], ["N", "8b", 0.1257, 0.228, 0.6543]], "starting_structure": "a calculated one from the Materials Project"}, "defect_in_r²SCAN": {"supercell_vectors_Å": [[10.935, 0.0, 0.0], [5.467, -6.963, -7.274], [5.467, 6.963, -7.274]], "the_16_nearest_atoms_from_the_guest_by_charge_Å": {"+2, not settled": [["N", -0.27, 1.18, 1.43], ["N", -1.42, -1.27, 0.41], ["N", 1.69, 1.07, -0.87], ["C", 2.21, -0.04, -1.1], ["N", -2.43, -1.29, -0.6], ["Si", 0.03, 2.88, 1.07], ["N", 2.56, -1.17, -1.22], ["C", -2.95, -0.12, -0.88], ["N", 0.15, 3.23, -0.61], ["Si", -1.17, -3.02, 0.96], ["Si", 1.63, 2.78, -1.33], ["C", -0.52, -0.09, -3.47], ["N", -0.58, -1.29, -3.35], ["N", -0.47, 1.12, -3.47], ["N", -3.4, 0.93, -1.14], ["N", -1.26, -3.65, -0.63]], "+1, not settled": [["N", -0.95, -1.31, 0.88], ["N", -1.14, 1.39, 0.6], ["N", 1.24, 1.16, -1.39], ["C", 1.74, 0.05, -1.62], ["N", 2.1, -1.09, -1.66], ["Si", -0.45, 3.01, 0.57], ["Si", -1.5, -2.95, 0.59], ["N", -0.27, 3.39, -1.1], ["Si", 1.19, 2.88, -1.83], ["N", 1.08, 3.22, 1.33], ["C", 1.75, 0.02, 3.23], ["N", -1.65, -3.21, -1.09], ["N", 1.64, 1.22, 3.22], ["N", 1.86, -1.18, 3.28], ["N", 1.08, -3.64, -1.07], ["N", -3.46, -1.18, -1.52]], "0, not settled": [["N", -0.5, -1.51, 0.85], ["N", -1.17, 1.42, 0.33], ["N", 1.29, 1.12, -1.56], ["C", 1.76, 0.0, -1.78], ["Si", -0.42, 2.96, 0.4], ["N", 2.18, -1.11, -1.93], ["Si", -1.38, -2.91, 0.46], ["N", 1.13, 3.18, 1.16], ["C", 1.84, -0.01, 3.07], ["N", -0.18, 3.39, -1.26], ["Si", 1.25, 2.82, -2.0], ["N", 1.68, 1.18, 3.08], ["N", -1.59, -3.16, -1.24], ["N", 2.02, -1.2, 3.14], ["C", -3.62, 0.01, -1.76], ["N", 1.14, -3.68, -1.24]], "-1, not settled": [["N", 0.71, 1.55, -0.49], ["N", -0.73, -1.57, 0.63], ["Si", -0.45, -2.91, -0.4], ["Si", 0.89, 3.21, -0.56], ["C", -2.65, 0.13, 2.27], ["Si", -1.85, -2.57, 1.75], ["N", -0.48, -2.92, -2.12], ["N", -2.59, -1.07, 2.34], ["C", 2.98, 0.31, 2.13], ["C", -2.55, 0.18, -2.67], ["N", -2.52, -1.03, -2.58], ["N", 0.95, -3.69, 0.24], ["N", -2.76, 1.34, 2.3], ["N", 2.87, 1.51, 2.1], ["N", 3.1, -0.89, 2.22], ["N", -2.61, 1.38, -2.71]], "-2, not settled": [["N", 0.91, 1.53, -0.31], ["N", -1.0, -1.6, 0.43], ["Si", -0.4, -2.97, -0.35], ["Si", 1.06, 3.16, -0.5], ["C", -2.35, 0.18, 2.47], ["Si", -1.67, -2.52, 1.77], ["N", -2.16, -0.99, 2.67], ["C", -2.4, 0.18, -2.66], ["N", -0.33, -2.97, -2.09], ["N", -2.36, -1.02, -2.61], ["N", 1.13, -3.55, 0.29], ["N", -2.59, 1.37, 2.35], ["C", 3.15, 0.34, 2.16], ["N", -2.49, 1.39, -2.68], ["N", 3.05, 1.54, 2.13], ["N", -0.24, 4.04, 0.27]], "-3, not settled": [["N", 1.13, 1.63, -0.1], ["N", -1.13, -1.64, -0.11], ["Si", 0.78, 2.99, -1.0], ["Si", -0.76, -3.0, -1.0], ["C", -2.79, -0.04, 1.81], ["C", 2.83, 0.04, 1.8], ["Si", -2.02, -2.67, 1.11], ["N", -2.68, -1.23, 1.96], ["Si", 2.06, 2.67, 1.11], ["N", 2.76, 1.24, 1.92], ["N", -2.96, 1.16, 1.77], ["N", 2.96, -1.16, 1.78], ["N", 0.7, -3.76, -0.35], ["N", -0.66, 3.77, -0.35], ["C", 0.02, 0.0, 3.85], ["N", -0.65, -3.27, 2.1]], "-4, not settled": [["N", -1.25, -1.64, -0.02], ["N", 1.25, 1.64, -0.02], ["Si", 0.78, 2.99, -0.88], ["Si", -0.78, -2.99, -0.88], ["C", -2.76, -0.03, 1.99], ["C", 2.77, 0.03, 1.99], ["Si", -2.03, -2.64, 1.23], ["Si", 2.04, 2.64, 1.23], ["N", -2.6, -1.2, 2.2], ["N", 2.61, 1.21, 2.19], ["N", -3.01, 1.16, 1.9], ["N", 3.02, -1.16, 1.91], ["N", -0.69, 3.75, -0.23], ["N", 0.69, -3.75, -0.23], ["C", 0.01, 0.0, 3.97], ["N", -0.66, -3.27, 2.22]]}}}, "notes": {"on all the methods": ["Charges from +2 to −4 were calculated, in a supercell of 84 atoms whose images lie 10.9 Å apart. There, at one mean-value k-point, away from Γ, VASP relaxed 124 defect structures with PBEsol, and then, with r²SCAN, the best at each charge that the defect held. A relaxation stops, often at its first step in the second functional, once it is predicted to gain under 4 meV more in the first or 8 meV in the second (16 after its first step), and that gain is counted. One that runs out of steps may have up to 50 meV left. The size correction (after Kumagai and Oba) uses a static permittivity of 5.0 to 8.9 by axis. Of the structures in PBEsol, 76 began from random distortions, at charges of +2, +1, 0, −1, −2, −3 and −4, and five of these came to no usable end. Where PBEsol left other forms near the best there, the lowest few were relaxed in r²SCAN too. Last, eleven in PBEsol began from the best structure of a nearby charge. That stage, with its finds carried to nearby charges, lowered the first supercell's own state by 0.15 eV at +2 and 0.16 eV at −2. Since the first supercell's size can decide between close structures, three more of them, at a charge of −1, were relaxed in r²SCAN in a larger one too. No clearly lower state came of that. After all that, one more structure was supplied, since other runs of ours suggested a lower state or a further stable charge. At +2 there was one that we had relaxed from HSE06's structure in a first pass. That one was relaxed in r²SCAN in the first supercell and, if it was sound there, in the larger one, which decides. That lowered r²SCAN's own state by 0.39 eV at +2. No such find was supplied at other charges, whose changes in the larger supercell stay as they were.", "Only the nearest neighbours are listed, so longer bonds may be left out.", "Every value leaves out spin–orbit coupling, which in r²SCAN hardly changes the host's gap.", "The host was relaxed with its symmetry kept. On a coarser k-mesh that both codes took, VASP's gap with the supercell's PAW files differs from our DFT code's in HSE06 by +0.001 eV (+0.0%), and in DD-RSH-CAM by +0.026 eV (+0.4%).", "DD-RSH-CAM's share of exact exchange comes from the electronic permittivity in r²SCAN, and wasn't made self-consistent. Fitted to the screening in the random-phase approximation on r²SCAN's bands, its inverse range is 1.31 Å⁻¹.", "The search can still miss a lower structure. In 91 settled defects of a random sample, twelve further random starting structures at each charge that they held lowered the least energy at some Fermi level by over 0.1 eV in 11, in r²SCAN's first supercell. The median of those falls was 0.4 eV (17% of the gap), and the largest 1.9 eV. Counting unstable charges too, 27 of 424 states fell by over 0.1 eV. This record's values include no such further random structures.", "At a charge of +2 and −2, the stage with random starts replaced the search's earlier state, for a gain of under 0.5 eV. That earlier state didn't go on to any larger supercell or hybrid, where it could be the lower. ", "To scale any error here, 0.1 eV is 1.7% of this crystal's gap in HSE06. The tests and other runs of ours that the methods' notes cite mostly used earlier builds of the programs."], "on r²SCAN": ["At a charge of +2, HSE06's search found another spin lower, by up to 0.71 eV. That may not have been run or counted in r²SCAN, so its energy there may be too high, and a level wrong or missing.", "Aligned by the mean electrostatic potential, HSE06's valence-band top lies 0.61 eV below r²SCAN's, and its conduction-band bottom 0.23 eV above r²SCAN's, whose gap is 4.94 eV with the supercell's settings. Unless it is said below, a deep level stays put while those edges move, so its depth changes by that edge's shift.", "With r²SCAN, VASP also relaxed the states that are stable or nearly so in a larger supercell, of 168 atoms whose images lie 13.9 Å apart, and corrected them likewise. That changed their energies by −0.06 eV at +2, +0.03 eV at +1, 0.00 eV at 0, −0.02 eV at −1, +0.06 eV at −2, +0.21 eV at −3 and +0.18 eV at −4. The results include those changes, while the structures and the relaxation that follows a capture are the first cell's. Any other charge takes the change of the nearest one that was repeated. Counting from the valence-band top, the first cell alone gave (+2/+1) at 0.31 eV; (+1/0) at 1.45 eV; (0/−1) at 2.72 eV; (−1/−2) at 3.47 eV; (−2/−3) at 4.36 eV. Not all of that is settled. A still larger cell might move (−2/−3) by up to as much again, either way.", "At a charge of −2, with two unpaired electrons and 88% of the atoms' spin on one Pd and one N, it has 2 N at 1.80 to 1.93 Å, where C had 2 N at 1.20 Å, and lies 0.6 Å off the site, and one N atom has moved 1.6 Å away from the defect's site. At a charge of −3, with one unpaired electron and 74% of the atoms' spin on one Pd, it has 2 N at 1.99 Å, where C had 2 N at 1.20 Å, and lies 0.8 Å off the site, and 2 N atoms have moved 1.3 Å away from the defect's site. At a charge of −1, with one unpaired electron and 77% of the atoms' spin on one N and one Pd, it has 2 N at 1.77 to 1.84 Å, where C had 2 N at 1.20 Å, and lies 0.4 Å off the site, and one N atom has moved 1.3 Å away from the defect's site. At a charge of 0, with two unpaired electrons and 92% of the atoms' spin on two N and one Pd, it has 2 N at 1.81 to 1.87 Å, where C had 2 N at 1.20 Å, and lies 1.1 Å off the site. At a charge of −4, it has 2 N at 2.06 Å, where C had 2 N at 1.20 Å, and lies 0.7 Å off the site, and 2 N atoms have moved 1.4 Å away from the defect's site.", "By these energies the crystal can't form from N₂ at 1000 K and 1 bar (−1.03 eV for N), so, of the growths that its competing phases allow, the one that needs the least of that gas is taken, whether or not it is the best. These energies put the crystal 82 meV per atom above its competing phases of other formulas, so it is taken as level with them, which narrows the chemical potentials' range or fixes them.", "At a charge of 0 the defect can capture an electron from the conduction-band bottom, which frees 3.07 eV. The atoms then move, by 17.5 amu^½ Å in mass-weighted distance, and give 0.91 eV to phonons, so the emission peaks at 2.16 eV. Of that relaxation, 0.33 eV is the correction for the cell's size, mostly for the ions' polarisation beyond it. The motion and its forces are only those within the cell. By the forces that set off that motion, the phonons' mean energy is 75 meV. That makes the band 0.61 eV wide at half its height in the cold, and 0.65 eV at 300 K. The two states' parabolas cross 1.3 eV up, which is the classical barrier to capture without light. Any error in HSE06's gap passes into these energies. Stiff modes rule the phonons' mean energy, and far softer ones the atoms' motion, so that Huang–Rhys factor can't be trusted. This isn't the light of a transition within Pd's own d or f shells, which wasn't calculated. The electron is taken from its band's edge, though by this method it first traps itself in this crystal, by 1.38 eV, which would lower the zero-phonon line by as much. In our tests of an earlier version of this method in GaN, emission peaks were 0.15 to 0.9 eV too low, or 4 to 26% of its gap.", "Where Pd has a partly filled d or f shell, its levels are less sure, since r²SCAN misplaces such a shell. The spin isn't settled, since in the first supercell, with no unpaired electrons the charge of 0 lies only about 0.14 eV higher than with two. At a charge of −4 the search's last stage found a form 1.0 eV lower in PBEsol. It isn't counted, since it moved atoms too far out for this cell, may have distorted the crystal as a whole, or didn't settle in r²SCAN, so such a state isn't ruled out, and the energy and levels at that charge may be off by as much.", "At a charge of −4 a lower form was found that couldn't be counted, so its energy and levels aren't settled.", "These numbers aren't settled, and are only for information. The charges that came out stable are +2, +1, 0, −1, −2, −3 and −4. With the Fermi level at the valence-band top, the formation energy came out at 22.80 eV at a charge of −4. Counted from the valence-band top, the runs put the level (−3/−4) at 5.75 eV.", "With the Fermi level less than 0.09 eV below the conduction-band bottom its energy is below zero, so it would form until it had pushed the Fermi level back. No growth is in equilibrium with so unstable a crystal. ", "The supercell's shape and volume were held, and the strain around this Pd reaches its images, so the formation energies may be too high or too low.", "The size correction reaches 3.7 eV in the first supercell, so the energy at a charge of −3 and −4 is less sure. The level (+2/+1) lies inside r²SCAN's own valence band, and would leave the gap if it moved with that edge to HSE06's. By this method, the last hole at a charge of +2 is bound hardly more deeply, if at all, than one that traps itself in the perfect crystal, which gains 0.30 eV with its self-interaction avoided. So it may belong or pass to the host, and that charge may not be stable. By this method, the last electron at a charge of −3 is bound hardly more deeply, if at all, than one that traps itself in the perfect crystal, which gains 1.38 eV with its self-interaction avoided. So it may belong or pass to the host, and that charge may not be stable. Its structure at a charge of +2 and +1 isn't described here, and may differ by bonds that are broken or made. HSE06 often makes so wide a gap too narrow, by a few tenths of an eV or, in the widest, by over 2 eV, so levels may lie further from one edge or both than is given, and one just inside the true gap may be missed. The edges' error also passes into the formation energies of charged states, and of those with a shallow or localised carrier.", "The chemical potentials rest on energies at 0 K in r²SCAN, by our DFT code, of the elements, the host and any competing phases, each relaxed within its symmetry and searched for lower magnetic states in small cells. Those phases were picked from lists of known and predicted crystals by earlier calculations and learned potentials' estimates, so one may have been missed. Unmeasured cells that seem to be only the host with a little of the guest weren't counted."], "on HSE06": ["Our DFT code then relaxed the perfect cell and 17 of the defect's structures in HSE06, on the same lattice. The perfect cell's atoms moved by up to 0.01 Å, which gained 0.07 eV, and the defect's structures were given the same moves beforehand. The valence-band top and the gap of 5.78 eV are HSE06's by our DFT code for the crystal's own cell, whose atoms were relaxed likewise, but on a k-mesh and with its symmetry kept. That widened the gap by 0.01 eV.", "The study in r²SCAN has these doubts. At a charge of −4 a lower form was found that couldn't be counted, so its energy and levels aren't settled. But for a further hole, the hybrid started only from what was supplied, and from that study's structures and what those became in the other hybrid, so a level beside a charge of −4 isn't settled here either.", "At each structure's end our DFT code searched for a lower electronic state, with the net spin free. The atoms were held in that search, so it can miss a state that is lower only once they have moved. At a charge of +2 the state that counts is that search's, with opposed moments and no net spin, and lies 0.71 eV below the state with no net spin from which the search began, which is part of its gain on relaxing.", "At a charge of +2 the defect was also relaxed from the structure and spin that it first had in DD-RSH-CAM, which gave no clearly lower state that it holds tightly. At a charge of 0 the defect was also relaxed from the structure and spin that it first had in DD-RSH-CAM, which gave the state that counts, whose gain on relaxing is from there. At a charge of −1 the defect was also relaxed from the structure and spin that it first had in DD-RSH-CAM, which gave no clearly lower state that it holds tightly. At a charge of −2 the defect was also relaxed from the structure and spin that it first had in DD-RSH-CAM, which gave no clearly lower state that it holds tightly. At a charge of −1 the defect was also relaxed from this hybrid's state at a charge of −2, with a further hole put on another N nearby, which gave no clearly lower state with that hole trapped. Last, this hybrid relaxed the defect straight from each supplied structure. At +2 that gave no clearly lower state that is counted.", "With r²SCAN, VASP also relaxed the states that are stable or nearly so in a larger supercell, of 168 atoms whose images lie 13.9 Å apart, and corrected them likewise. That changed their energies by −0.06 eV at +2, +0.03 eV at +1, 0.00 eV at 0, −0.02 eV at −1, +0.06 eV at −2, +0.21 eV at −3 and +0.18 eV at −4. HSE06 wasn't run in that cell, and its energies at those charges are given the same changes. A still larger cell might move a level by up to as much again, either way. Any other charge takes the change of the nearest one that was repeated.", "As the Fermi level rises through the gap, the defect's charge goes from +2 to +1, then 0, then −1, then −2, then −3. (+2/+1) lies 0.62 eV above the valence-band top and 5.16 eV below the conduction-band bottom. (+1/0) lies 1.17 eV above the valence-band top and 4.61 eV below the conduction-band bottom. (0/−1) lies 2.85 eV above the valence-band top and 2.94 eV below the conduction-band bottom. (−1/−2) lies 3.36 eV above the valence-band top and 2.42 eV below the conduction-band bottom. (−2/−3) lies 4.10 eV above the valence-band top and 1.68 eV below the conduction-band bottom.", "Counting from the valence-band top, the study from r²SCAN's energies, in HSE06's gap of 5.77 eV on r²SCAN's structure, has (+2/+1) at 0.39 eV; (+1/0) at 1.42 eV; (0/−1) at 2.70 eV; (−1/−2) at 3.55 eV; (−2/−3) at 4.51 eV; (−3/−4) at 5.75 eV. Not all of that study's levels are settled.", "At a charge of −2, with two unpaired electrons and 81% of the atoms' spin on one Pd and one N, it has 2 N at 1.80 to 1.94 Å, where C had 2 N at 1.20 Å, and lies 0.6 Å off the site, and one N atom has moved 1.6 Å away from the defect's site. At a charge of −1, with one unpaired electron and 68% of the atoms' spin on one N and one Pd, it has 2 N at 1.76 to 1.84 Å, where C had 2 N at 1.20 Å, and lies 0.5 Å off the site, and one N atom has moved 1.4 Å away from the defect's site. At a charge of −3, with one unpaired electron and 80% of the atoms' spin on one Pd, it has 2 N at 2.04 Å, where C had 2 N at 1.20 Å, and lies 0.8 Å off the site, and 2 N atoms have moved 1.3 Å away from the defect's site. At a charge of 0, with two unpaired electrons and 74% of the atoms' spin on two N, it has 3 N at 1.89 to 2.30 Å, where C had 2 N at 1.20 Å, and lies 1.3 Å off the site. At a charge of +1, with three unpaired electrons and 70% of the atoms' spin on two N, it has 3 N at 1.84 to 2.18 Å, where C had 2 N at 1.20 Å, and lies 1.3 Å off the site.", "The defect's own relaxation in HSE06 gained 0.75 eV at +2, 0.03 eV at +1, 0.04 eV at 0, 0.02 eV at −1, 0.04 eV at −2, 0.07 eV at −3 and 0.04 eV at −4.", "At a charge of 0 the defect can capture an electron from the conduction-band bottom, which frees 2.94 eV. The atoms then rearrange, by 16.9 amu^½ Å in mass-weighted distance, and give 0.99 eV to phonons, so the emission peaks at 1.95 eV. Of that relaxation, 0.35 eV is the correction for the cell's size, mostly for the ions' polarisation beyond it. The motion and its forces are only those within the cell. An atom moves by 1.5 Å or more, even to the nearest copy of the final structure. Any error in HSE06's gap passes into these energies. One pair of parabolas doesn't describe so long a move, so the phonons' energy, the Huang–Rhys factor and the barrier can't be trusted. This isn't the light of a transition within Pd's own d or f shells, which wasn't calculated. This hybrid's light, as it's calculated here, wasn't checked against measurement.", "Where Pd has a partly filled d or f shell, its levels are less sure, since its starting structures and spins come mostly from semilocal functionals, and a hybrid too can misplace such a shell. At a charge of −4 the search's last stage found a form 1.0 eV lower in PBEsol. It isn't counted, since it moved atoms too far out for this cell, may have distorted the crystal as a whole, or didn't settle in r²SCAN, so such a state isn't ruled out, and the energy and levels at that charge may be off by as much.", "In the study in r²SCAN, the last hole at a charge of +2 is bound hardly more deeply, if at all, than one that traps itself in the perfect crystal, which gains 0.30 eV with its self-interaction avoided. So it may belong or pass to the host, and that charge may not be stable. In the study in r²SCAN, the last electron at a charge of −3 is bound hardly more deeply, if at all, than one that traps itself in the perfect crystal, which gains 1.38 eV with its self-interaction avoided. So it may belong or pass to the host, and that charge may not be stable. HSE06 often makes so wide a gap too narrow, by a few tenths of an eV or, in the widest, by over 2 eV, so levels may lie further from one edge or both than is given, and one just inside the true gap may be missed.", "The search can miss holes that are trapped on separate anions, and the hybrid was given a further start for them only where its notes say so, on one choice of atoms. So a state with several holes may lie lower than any here, by some tenths of an eV or more, which would move or add levels on the valence band's side.", "A further hole began with its spin parallel to the others. "], "on DD-RSH-CAM": ["Our DFT code then relaxed the perfect cell and 16 of the defect's structures in DD-RSH-CAM, on the same lattice. The perfect cell's atoms moved by up to 0.05 Å, which gained 0.36 eV, and the defect's structures were given the same moves beforehand. The valence-band top and the gap of 7.46 eV are DD-RSH-CAM's by our DFT code for the crystal's own cell, whose atoms were relaxed likewise, but on a k-mesh and with its symmetry kept. That widened the gap by 0.04 eV. DD-RSH-CAM's share of exact exchange falls from 100% at short range to 30% at long range, which is the inverse of the crystal's electronic permittivity, and is half way between at 0.4 Å.", "The study in r²SCAN has these doubts. At a charge of −4 a lower form was found that couldn't be counted, so its energy and levels aren't settled. The hybrid started only from what was supplied, and from that study's structures and what those became in the other hybrid, so a level beside a charge of −4 isn't settled here either.", "At each structure's end our DFT code searched for a lower electronic state, with the net spin free. The atoms were held in that search, so it can miss a state that is lower only once they have moved. For the states that count it found none more than 0.03 eV lower.", "At a charge of +2 the defect was also relaxed from the structure and spin that it first had in HSE06, which gave no clearly lower state that it holds tightly. At a charge of 0 the defect was also relaxed from the structure and spin that it first had in HSE06, which gave no clearly lower state that it holds tightly. At a charge of −1 the defect was also relaxed from the structure and spin that it first had in HSE06, which gave no clearly lower state that it holds tightly. At a charge of −2 the defect was also relaxed from the structure and spin that it first had in HSE06, which gave no clearly lower state that it holds tightly. Last, this hybrid relaxed the defect straight from each supplied structure. At +2 that gave no clearly lower state that is counted.", "With r²SCAN, VASP also relaxed the states that are stable or nearly so in a larger supercell, of 168 atoms whose images lie 13.9 Å apart, and corrected them likewise. That changed their energies by −0.06 eV at +2, +0.03 eV at +1, 0.00 eV at 0, −0.02 eV at −1, +0.06 eV at −2, +0.21 eV at −3 and +0.18 eV at −4. DD-RSH-CAM wasn't run in that cell, and its energies at those charges are given the same changes. A still larger cell might move a level by up to as much again, either way. Any other charge takes the change of the nearest one that was repeated.", "As the Fermi level rises through the gap, the defect's charge seems to go from +2 to +1, then 0, then −1, then −2, then −3, then −4. (+2/+1) lies 1.25 eV above the valence-band top and 6.21 eV below the conduction-band bottom. (+1/0) lies 2.25 eV above the valence-band top and 5.21 eV below the conduction-band bottom. (0/−1) lies 3.98 eV above the valence-band top and 3.48 eV below the conduction-band bottom. (−1/−2) lies 4.42 eV above the valence-band top and 3.04 eV below the conduction-band bottom. (−2/−3) lies 4.81 eV above the valence-band top and 2.65 eV below the conduction-band bottom. (−3/−4) isn't settled, and came out 7.33 eV above the valence-band top and 0.13 eV below the conduction-band bottom.", "Counting from the valence-band top, the study from r²SCAN's energies, in HSE06's gap of 5.8 eV, has (+2/+1) at 0.39 eV; (+1/0) at 1.42 eV; (0/−1) at 2.70 eV; (−1/−2) at 3.55 eV; (−2/−3) at 4.51 eV; (−3/−4) at 5.75 eV. That puts (+2/+1) 5.38 eV, (+1/0) 4.35 eV, (0/−1) 3.07 eV, (−1/−2) 2.22 eV, (−2/−3) 1.26 eV and (−3/−4) 0.03 eV below HSE06's conduction-band bottom. Not all of that study's levels are settled.", "At a charge of −2, with two unpaired electrons and 84% of the atoms' spin on one Pd and one N, it has 2 N at 1.81 to 1.94 Å, where C had 2 N at 1.19 Å, and lies 0.6 Å off the site, and one N atom has moved 1.5 Å away from the defect's site. At a charge of −1, with three unpaired electrons and 82% of the atoms' spin on one Pd and one N, it has 2 N at 1.82 to 1.89 Å, where C had 2 N at 1.19 Å, and lies 0.6 Å off the site, and one N atom has moved 1.5 Å away from the defect's site. At a charge of −3, with one unpaired electron and 88% of the atoms' spin on one Pd, it has 2 N at 2.04 Å, where C had 2 N at 1.19 Å, and lies 0.9 Å off the site, and 2 N atoms have moved 1.3 Å away from the defect's site. At a charge of 0, with two unpaired electrons and 81% of the atoms' spin on two N, it has 3 N at 1.90 to 2.30 Å, where C had 2 N at 1.19 Å, and lies 1.3 Å off the site. At a charge of −4, it has 2 N at 2.05 Å, where C had 2 N at 1.19 Å, and lies 0.8 Å off the site, and 2 N atoms have moved 1.3 Å away from the defect's site.", "The defect's own relaxation in DD-RSH-CAM gained 1.09 eV at +2, 0.21 eV at +1, 0.64 eV at 0, 0.35 eV at −1, 0.31 eV at −2, 0.33 eV at −3 and 0.32 eV at −4.", "At a charge of −1 the defect can capture a hole from the valence-band top, which frees 3.98 eV. The atoms then rearrange, by 17.1 amu^½ Å in mass-weighted distance, and give 1.60 eV to phonons, so the emission peaks at 2.38 eV. Of that relaxation, 0.25 eV is the correction for the cell's size, mostly for the ions' polarisation beyond it. The motion and its forces are only those within the cell. An atom moves by 1.5 Å or more, even to the nearest copy of the final structure. Any error in DD-RSH-CAM's gap passes into these energies. So this capture's relaxation may include a step from one well to another, which one pair of parabolas doesn't describe, and no phonon energy, Huang–Rhys factor, barrier or width is given. This isn't the light of a transition within Pd's own d or f shells, which wasn't calculated. This hybrid's light, as it's calculated here, wasn't checked against measurement.", "Where Pd has a partly filled d or f shell, its levels are less sure, since its starting structures and spins come mostly from semilocal functionals, and a hybrid too can misplace such a shell. At a charge of −4 the search's last stage found a form 1.0 eV lower in PBEsol. It isn't counted, since it moved atoms too far out for this cell, may have distorted the crystal as a whole, or didn't settle in r²SCAN, so such a state isn't ruled out, and the energy and levels at that charge may be off by as much. That near the conduction-band bottom, and at so high a charge, (−3/−4) may not lie in the gap at all, given the error of the correction for the cell's size.", "In the study in r²SCAN, the last hole at a charge of +2 is bound hardly more deeply, if at all, than one that traps itself in the perfect crystal, which gains 0.30 eV with its self-interaction avoided. So it may belong or pass to the host, and that charge may not be stable. In the study in r²SCAN, the last electron at a charge of −3 is bound hardly more deeply, if at all, than one that traps itself in the perfect crystal, which gains 1.38 eV with its self-interaction avoided. So it may belong or pass to the host, and that charge may not be stable.", "The search can miss holes that are trapped on separate anions, and the hybrid was given a further start for them only where its notes say so, on one choice of atoms. So a state with several holes may lie lower than any here, by some tenths of an eV or more, which would move or add levels on the valence band's side."]}, "run_times": ["HSE06 single point, with a search for lower states, in our DFT code, 2 runs (84 atoms): 262 to 1,613 s each on 8 vCPUs (AMD EPYC, Intel Xeon).", "HSE06 relaxation, with a search for lower states, in our DFT code, 20 runs (84 atoms): 236 to 4,856 s each on 8 vCPUs (AMD EPYC, Intel Xeon).", "HSE06 band edges of the host in our DFT code (14 atoms): 15 s on 16 vCPUs (AMD EPYC).", "HSE06 relaxation of the host's own cell in our DFT code (14 atoms): 46 s on 8 vCPUs (Intel Xeon).", "HSE06 band edges of the host in our DFT code (14 atoms): 40 s on 8 vCPUs (AMD EPYC).", "DD-RSH-CAM single point, with a search for lower states, in our DFT code, 2 runs (84 atoms): 283 to 866 s each on 8 vCPUs (AMD EPYC, Intel Xeon).", "DD-RSH-CAM relaxation, with a search for lower states, in our DFT code, 19 runs (84 atoms): 471 to 10,537 s each on 8 vCPUs (AMD EPYC, Intel Xeon).", "DD-RSH-CAM band edges of the host in our DFT code (14 atoms): 22 s on 16 vCPUs (AMD EPYC).", "DD-RSH-CAM relaxation of the host's own cell in our DFT code (14 atoms): 86 s on 8 vCPUs (AMD EPYC).", "DD-RSH-CAM band edges of the host in our DFT code (14 atoms): 120 s on 8 vCPUs (Intel Xeon).", "HSE06 single point of a reference in our DFT code, 2 runs (1 to 4 atoms): 26 to 34 s each on 8 vCPUs (AMD EPYC, Intel Xeon).", "r²SCAN single point, with a search for lower states, in our DFT code, 8 runs (84 atoms): 35 to 254 s each on 8 vCPUs (AMD EPYC, Intel Xeon).", "r²SCAN single point of a reference in our DFT code, 2 runs (1 to 4 atoms): 3 to 4 s each on 8 vCPUs (AMD EPYC).", "G₀W₀ of the host in our DFT code (14 atoms): 20 s on 16 vCPUs (Intel Xeon).", "G₀W₀ of a doped supercell in our DFT code (84 atoms): 74 s on 16 vCPUs (AMD EPYC)."]}